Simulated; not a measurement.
{"formula": "SbOSe", "space_group": "C2", "property": "lattice thermal conductivity", "of": {"temperature_K": 600}, "method": {"name": "the phonons' Boltzmann equation with three-phonon, four-phonon and isotope scattering, and wave-like tunnelling between branches, on forces from r²SCAN+rVV10", "program": "The DFT code, phono3py 4.13 and FourPhonon 1.3, with our own scripts for the force constants", "known_error": "In our test of r²SCAN+rVV10 near 300 K on 14 crystals of layers or chains, and none of molecules, it was typically a factor of 1.4 from the measured value, and mostly too high."}, "notes": ["The crystal is taken as perfectly ordered, and any mixing of its elements on one kind of site, as in a solid solution, would usually lower the conductivity, and greatly if their masses differ widely.", "The conductivity is a mean over directions, for the perfect lattice as it is at 0 K, whether or not that survives to this temperature.", "The force constants were fitted to the forces in 244 randomly displaced supercells, with Born charges found by perturbation theory with r²SCAN.", "Across weak bonds the value is the least sure: in three layered crystals, other random supercells moved it by 11 to 24%, and the ratio of the best direction to the worst by up to 37%.", "The strongest bonds set the cubic forces' share, which says little of a loosely held atom.", "The carriers' medians are weighted by the heat that each mode carries, and that of the free path needn't be the product of the other two. These medians follow whichever modes still carry the heat, so more scattering can raise them.", "The carriers' speed along a direction is only its part that way, and the figures that name no direction are of the mean.", "Branches are counted from the lowest at each wavevector.", "The phonons' mesh has 1,950 wavevectors, and a listed mode's share of the heat is that of all its equivalent wavevectors together. The modes nearest Γ also stand for the longer waves that the mesh misses, so their shares, and those of the lowest frequencies, depend on the mesh. The four-phonon rates are sampled at random, so the lifetime and share of a mode that is scattered mostly that way can be far off.", "Tunnelling between branches is in the conductivity, and is left out of the shares of the heat and of the medians.", "Wavevectors q are in the reciprocal axes of the conventional cell.", "The values leave out spin–orbit coupling."], "caution": "Some of these results are doubtful; see the notes after them.", "values": {"conductivity_W_per_m_K": 1.0, "conductivity_by_axis_W_per_m_K": {"a": 1.0, "b": 1.5, "c": 0.62}, "principal_conductivities_W_per_m_K": [0.58, 1.0, 1.5], "isotopically_pure_conductivity_W_per_m_K": 1.0, "conductivity_in_100_nm_grains_W_per_m_K": 0.91, "conductivity_by_axis_within_one_100_nm_grain_W_per_m_K": {"a": 0.84, "b": 1.4, "c": 0.56}, "frequency_below_which_heat_is_carried_in_100_nm_grains_cm-1": {"50%": 44, "90%": 231}, "percent_of_heat_by_the_lowest_three_branches_in_100_nm_grains": 72, "lattice_thermal_diffusivity_mm2_per_s": 0.54, "isochoric_heat_capacity_MJ_per_m3_K": 1.89, "heat_carriers": {"median_free_path_nm": 5.4, "median_speed_km_per_s": 1.7, "median_lifetime_ps": 3.1, "percent_of_heat_capacity_that_carries_half_the_heat": 2.3}, "heat_carriers_along_the_best_direction": {"median_speed_km_per_s": 1.4, "median_lifetime_ps": 2.7, "percent_of_heat_capacity_that_carries_half_the_heat": 2.3}, "heat_carriers_along_the_worst_direction": {"median_speed_km_per_s": 1.0, "median_lifetime_ps": 3.0, "percent_of_heat_capacity_that_carries_half_the_heat": 1.3}, "frequency_below_which_heat_is_carried_cm-1": {"50%": 39, "90%": 189}, "percent_of_heat_by_frequency_cm-1": {"0 to 50": 63, "50 to 100": 23, "100 to 150": 2, "150 to 200": 2, "200 to 250": 3, "250 to 300": 2, "300 to 350": 1, "over 350": 4}, "percent_of_heat_by_branch": {"1": 22, "2": 26, "3": 28, "4": 7, "5": 2, "6": 1, "7 to 18": 14}, "modes_that_carry_the_most_heat": [{"branch": 3, "at": "q = (1/5, 0, 0)", "equivalent_wavevectors": 2, "frequency_cm-1": 18, "speed_km_per_s": 3.9, "lifetime_ps": 42, "percent_of_heat": 3.5}, {"branch": 3, "at": "q = (0, 1/15, 0)", "equivalent_wavevectors": 2, "frequency_cm-1": 20, "speed_km_per_s": 3.4, "lifetime_ps": 26, "percent_of_heat": 2.5}, {"branch": 3, "at": "q = (1/5, 0, −1/13)", "equivalent_wavevectors": 2, "frequency_cm-1": 21, "speed_km_per_s": 3.5, "lifetime_ps": 22, "percent_of_heat": 2.0}, {"branch": 3, "at": "q = (1/5, 1/15, 0)", "equivalent_wavevectors": 4, "frequency_cm-1": 22, "speed_km_per_s": 2.9, "lifetime_ps": 14, "percent_of_heat": 1.5}, {"branch": 2, "at": "q = (1/5, 1/15, 0)", "equivalent_wavevectors": 4, "frequency_cm-1": 15, "speed_km_per_s": 2.2, "lifetime_ps": 20, "percent_of_heat": 1.3}, {"branch": 2, "at": "q = (1/5, 1/15, −1/13)", "equivalent_wavevectors": 4, "frequency_cm-1": 20, "speed_km_per_s": 2.8, "lifetime_ps": 12, "percent_of_heat": 1.2}, {"branch": 3, "at": "q = (0, 1/15, 1/13)", "equivalent_wavevectors": 4, "frequency_cm-1": 26, "speed_km_per_s": 3.1, "lifetime_ps": 8.4, "percent_of_heat": 1.1}, {"branch": 3, "at": "q = (1/5, 1/15, −1/13)", "equivalent_wavevectors": 4, "frequency_cm-1": 27, "speed_km_per_s": 2.8, "lifetime_ps": 8.8, "percent_of_heat": 0.9}], "heat_capacity_weighted_anharmonic_linewidth_percent_of_frequency": 5.8, "cubic_forces_at_classical_thermal_displacements_percent_of_harmonic": 26, "four_phonon_percent_of_heat_carrying_phonons_scattering": 17, "tunnelling_percent_of_conductivity": 13}, "structure": {"cell": {"a": 14.984, "b": 3.969, "c": 4.316, "beta": 98.02}, "sites": [["Sb", "4c", 0.1641, 0, 0.3285], ["O", "4c", 0.2494, 0.8895, 0.7155], ["Se", "4c", 0.07, 0.417, 0.6622]], "relaxed_in": "r²SCAN+rVV10", "starting_structure": "a calculated one from the Alexandria database"}, "ground_state": {"method": "r²SCAN+rVV10", "program": "dft", "energy_above_hull_meV_per_atom": 116, "magnetic_order": "none"}, "notes_on_the_results": {"notes": ["The direction of the lowest principal value lies 10° from the normal to a and b.", "The conductivity would be 23% higher without four-phonon scattering, and 6% lower in the relaxation-time approximation.", "Our own correction for the longest sound waves, which phono3py's mesh samples poorly, gives 7% of the conductivity.", "The grains' walls are taken to scatter every phonon. The conductivity in grains includes 0.14 W/(m K) of tunnelling, which was calculated again with the walls' scattering added to the modes' widths. The values by axis within one grain include tunnelling.", "Tunnelling isn't calculated again for the mean values without four-phonon scattering and with one isotope of each element, but is held at 0.14 W/(m K).", "By the fitted force constants, the lowest optical mode at Γ is 63 cm⁻¹, moving the atoms mostly along c, with 60% of its kinetic energy on Sb and 38% on Se; and the lowest mode of the waves that double the cell, at the zone-boundary point q = (1, 0, 0), is 9 cm⁻¹, moving the atoms mostly along b, with 59% of its kinetic energy on Sb and 36% on Se. Under 40 cm⁻¹ the fit can be off by tens of cm⁻¹, and can hide a weak instability. A mode can be low because its atoms are heavy, so these shares needn't show which atom is held most loosely.", "At 600 K its phonons are strongly damped. Heat then also shifts their frequencies, which is left out, and can change the value by a third or more.", "The fitted force constants give no imaginary phonon.", "Its harmonic spectrum, by frozen waves, leaves it unsettled whether any mode is imaginary.", "The remaining notes are on the crystal's structure and ground state.", "At its size, the gap in r²SCAN+rVV10 is typically 20 to 40% too narrow, by our tests, and can be under half the real one."]}, "run_times": {"this_property": ["Drawing of randomly displaced supercells: 1 s on 4 vCPUs (AMD EPYC).", "r²SCAN+rVV10 single point, 158 runs: from 7 s (18 atoms, 12 k-points) to 38 s (30 atoms, 8 k-points) on 4 vCPUs, summing to 42 min.", "r²SCAN+rVV10 single point, 90 runs: from 4 s (24 atoms, 16 k-points) to 41 s (30 atoms, 15 k-points) on 16 vCPUs, summing to 13 min.", "r²SCAN DFPT permittivity and Born charges with their ground state (6 atoms, 196 k-points, further k-points of its own for the field's response): 23 s on 16 vCPUs (AMD EPYC).", "phono3py and FourPhonon, phonon Boltzmann transport with three-phonon scattering and randomly sampled four-phonon processes, after a fit of force constants to given forces (6 atoms, 1,950 three-phonon q-points): 6.3 min on 16 vCPUs (AMD EPYC).", "Together these used 8.1 vCPU-hours."]}}